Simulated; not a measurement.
{"film": "amorphous In–Ga–Zn oxide (In:Ga:Zn = 1:3:2)", "defect": "one added H", "method": "Plane-wave PAW DFT in VASP 6.6.1, with the potentials In_d, Ga_d_GW, Zn, O and H, at 450 eV, in a periodic amorphous cell of about 72 metal atoms, made self-consistent at the one k-point (¼, ¼, ¼). Each run begins with a rough one in PBEsol, which in a charged cell gives a BRMIX warning, as it starts from neutral atoms. Every run is a single point at a structure that r²SCAN relaxed in our DFT code, in a cell that a learned potential had quenched. A defect's structure is a minimum from a search about one site. It needn't be the lowest there, nor its charge the stable one. The cell has one defect for about 100 O, and a uniform background cancels any charge. Its O are matched to the perfect film's by the least movement, which also names any vacant site, and a distance from the defect is from the nearest of that site and its H. r²SCAN and LAK are meta-GGAs, and HSE06 is a screened hybrid. A shift is a core electron's binding energy, as XPS sees it, less its element's mean in the perfect cell. An initial-state shift has no hole, and is that of the depth of r²SCAN's 1s level, for the metals too. A shift with the hole comes from the cost in total energy of taking an electron from one atom's O 1s, In 3d, Ga 2p or Zn 2p shell and out of the cell, while the valence electrons relax, without spin, and the atoms and the other core electrons are held. That cost less the 1s level's depth is set against its mean over eight O, or two atoms of that metal, drawn at random from the perfect cell, and the difference is added to the initial-state shift. A defect's cell is aligned with the perfect one on the levels of the half of the atoms that lie furthest from the defect. The atoms described are any hydroxyl's O, the nearest metal to any H on metal and, where electrons are trapped, the nearby metal or pair of metals whose spheres gain most s electrons in r²SCAN. Beside an H, those must also match the metals that hold the electrons in our DFT code. If that leaves no O or no metal, the most changed one is added, which is that within 4 Å whose 1s level the defect moves most, up or down. In, Ga and Zn count as bonded to O within 2.65, 2.35 and 2.5 Å, and to H within 2.45, 2.2 and 2.25, and H to O within 1.3.", "film's_making": "The film is modelled by 8 cubic, periodic and stoichiometric cells of 168 atoms, with no surface and no hydrogen of their own. A learned potential cooled each from a melt, at 10 K/ps from 1,900 to 700 K, at no pressure. r²SCAN relaxed the cells to zero pressure, though a cube keeps a shear stress of about 1 GPa, and aged them: it put a vacancy (neutral, and +2) or a proton at each O, or a hydride beside each metal atom, relaxed, undid that and relaxed again, and kept any form that was over 0.04 eV lower with no O–O or metal–metal bond. A wider search can still find lower ones. A sputtered or ALD film isn't made so, and its structure may differ.", "known_errors": "An initial-state shift can have the wrong sign beside a defect: in our first 450 or so defects, r²SCAN's hole added 0.4 to 1.0 eV at a hydroxyl, and took 0.3 to 1.0 eV from a metal with trapped electrons, 0.2 ± 0.1 from a hydride's metal and 0.1 ± 0.2 from an O beside a vacancy. Beside a charged defect that was alone, with no free carriers, the shifts would be roughly 0.2 eV higher for each positive charge and lower for each negative one, which can be 100% of them, and that isn't added. The few drawn atoms leave the zero of the shifts with a hole unsure by about 0.04 eV, or 8% of a shift of 0.5 eV. In five defects' cells, a cutoff of 600 eV or four k-points moved r²SCAN's shifts by at most 0.01 eV, or 2% of their mean size. Between gases, such shifts were within about 5% of those of PySCF with all electrons, though each metal had only two or three gases. No larger cell was tried, and no second code has repeated a film.", "lab_check": "Against hydroxyls' measured O 1s shifts in eight crystalline hydroxides and oxyhydroxides, r²SCAN's were 14% (0.16 eV) off on average, mostly too small, which passes our bar of 25%. LAK's and HSE06's were 12% off. In amorphous InGaZnO₄, ZnGa₂O₄ and ZnAl₂O₄, seven separations of O 1s from a metal's line, less the same in that metal's own oxide, were 92% (0.23 eV) off in r²SCAN, which misses that bar, though the sources themselves scatter by 0.1 to 0.3 eV. The shifts of metal–metal bonds in GaSe and InSe had the right sign and were 33% too small, but are too few for a test. No shift at a vacancy or a hydride was checked.", "series": "XPS shifts: added H atoms in amorphous In–Ga–Zn oxide (In:Ga:Zn = 1:3:2)", "cell": {"name": "cell 2, site 142", "atoms_with_no_defect": "In12 Ga36 Zn24 O96", "side_Å": 12.81, "film's_density_g/cm³": 5.48}, "charge": "−1", "hydrogen_is": "a hydroxyl", "atoms_within_4_Å_of_the_defect_or_described_below,_by_their_numbers_in_this_cell,_xyz_in_Å": "H 168: 0.00 0.00 0.00; O 109: -0.98 -0.10 -0.03; O 136: 1.77 0.13 -0.49; Zn 61: -1.84 1.74 -0.20; O 142: 1.30 -1.27 1.99; In 11: 1.72 -2.08 -0.20; Ga 20: 1.59 0.56 -2.27; In 1: -2.18 -0.60 1.73; In 4: -2.01 -1.55 -1.53; O 128: -0.46 -2.92 -1.07; O 147: -0.59 3.07 0.31; O 91: 0.32 1.82 -2.81; O 145: -1.05 -0.65 -3.13; Zn 68: 3.10 1.49 0.21; O 75: -1.15 -2.40 2.21; O 105: 1.68 1.94 2.38; O 111: -2.65 1.27 -1.93; Ga 45: 1.04 3.17 1.14; O 160: -1.68 1.07 2.95; O 100: -3.34 1.22 1.01; O 126: 1.75 -1.11 -3.07; O 132: -3.33 -1.66 0.14; Ga 30: -1.33 1.15 -3.34; O 104: 2.27 3.12 -0.24; Zn 67: -0.55 -3.77 0.74; Ga 42: 0.28 -2.01 3.32; Ga 22: 3.02 -0.77 2.36", "about_this_form": ["Its H is bonded as at charge +1, and metals nearby trap the two further electrons. Except in Ga-rich films with no In, such forms nearly always lie over their site's form at +1 in HSE06, even with the Fermi level at the conduction edge.", "The film doesn't go back once this defect is undone, so its changes include a lasting rearrangement."], "atoms": [{"line": "O 1s of atom 109", "is": "a hydroxyl's O", "neighbours_(and_how_many_O_each_metal_has)": "Zn at 2.04 Å (4 O), In at 2.19 Å (6 O), In at 2.33 Å (5 O); H at 0.986 Å", "from_the_defect_Å": 0.99, "in_the_perfect_film": "Zn at 2.02 Å (4 O), In at 2.18 Å (6 O), In at 2.22 Å (5 O), In at 2.23 Å (5 O)", "moved_from_there_Å": 0.26, "initial-state_shift_in_r²SCAN_eV": 0.73, "of_which_the_change_from_the_perfect_film_eV": 0.84, "shift_with_the_hole_eV": {"r²SCAN": 1.18, "LAK": 1.33, "HSE06": 1.18}}, {"line": "In 3d of atom 11", "is": "a metal with a share of the trapped electrons", "neighbours": "O at 2.23, 2.37, 2.50 and 2.50 Å; nearest metal Zn at 2.98 Å", "from_the_defect_Å": 2.7, "in_the_perfect_film": "O at 2.09, 2.12, 2.21, 2.21 and 2.23 Å; nearest metal Zn at 3.08 Å", "moved_from_there_Å": 0.93, "s_electrons_gained_in_r²SCAN": 0.35, "initial-state_shift_in_r²SCAN_eV": 0.43, "of_which_the_change_from_the_perfect_film_eV": 0.13, "shift_with_the_hole_eV": {"r²SCAN": -0.29, "LAK": -0.23, "HSE06": -0.29}}], "other_atoms_within_4_Å": {"columns": "the atom (and its neighbours), its distance from the defect in Å, its initial-state shift in r²SCAN, and the change in that from the perfect film, in eV", "rows": ["O 136 (InGaZn) 1.85 -0.03 0.23", "Zn 61 (4 O) 2.54 0.32 0.18", "O 142 (InGa2) 2.69 0.12 -0.37", "Ga 20 (4 O) 2.82 -0.17 0.04", "In 1 (6 O) 2.85 0.13 0.19", "In 4 (5 O) 2.97 0.21 -0.13", "O 128 (In2GaZn) 3.15 0.06 -0.41", "O 147 (GaZn2) 3.15 0.10 0.09", "O 91 (InGa2) 3.36 0.18 -0.17", "O 145 (InGa2) 3.37 -0.04 -0.04", "Zn 68 (4 O) 3.45 0.23 0.28", "O 75 (InGaZn2) 3.46 0.50 -0.07", "O 105 (InGaZn) 3.50 0.26 0.13", "O 111 (Ga2Zn) 3.52 0.28 0.06", "Ga 45 (4 O) 3.52 0.15 0.09", "O 160 (In2Ga) 3.56 0.00 0.14", "O 100 (InGaZn2) 3.70 0.23 0.16", "O 126 (Ga2Zn) 3.70 0.03 0.00", "O 132 (In2Zn2) 3.72 0.35 0.19", "Ga 30 (4 O) 3.77 -0.17 -0.05", "O 104 (Ga2Zn) 3.87 0.04 0.10", "Zn 67 (4 O) 3.88 0.47 -0.04", "Ga 42 (4 O) 3.89 0.18 -0.12", "Ga 22 (4 O) 3.91 0.09 0.07"]}, "initial-state_shifts_in_r²SCAN_of_the_cell's_95_O_other_than_a_hydroxyl's": {"mean_change_from_the_perfect_film_of_the_14_within_4_Å_eV": 0.0, "greatest_eV": {"here": 0.92, "at_the_same_sites_in_the_perfect_film": 1.16}, "number_over_+0.8_eV": {"here": 1, "at_the_same_sites_in_the_perfect_film": 2}}, "rough_addition_to_the_shifts_beside_the_defect_if_it_were_alone,_with_no_background_or_free_carriers,_as_a_point_charge_in_the_film's_calculated_static_permittivity_eV": -0.23, "mean_seconds_for_one_hole_on_16_vCPUs,_with_the_last_two_starting_from_r²SCAN's_orbitals": {"the start in PBEsol": 288, "r²SCAN": 488, "LAK": 589, "HSE06": 2818}, "run_times": ["r²SCAN ground state, with core levels and field gradients, in VASP, 2 runs (168 to 169 atoms): 654 to 660 s each on 16 vCPUs (AMD EPYC, Intel Xeon).", "single points with a core hole in r²SCAN, then LAK, then HSE06, in VASP, 2 runs (169 atoms): 3,332 to 5,037 s each on 16 vCPUs (AMD EPYC, Intel Xeon).", "LAK ground state, with core levels and field gradients, in VASP (169 atoms): 990 s on 16 vCPUs (AMD EPYC).", "HSE06 ground state, with core levels and field gradients, in VASP (169 atoms): 2,783 s on 16 vCPUs (Intel Xeon)."]}